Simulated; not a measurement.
{"formula": "C6H2N2S2", "space_group": "P-1", "property": "relaxed structure and formation energy", "method": {"name": "r²SCAN+rVV10", "program": "dft", "known_error": "On molecular and organic crystals with hydrogen in our tests, none with a Hubbard U, it put 14 formation energies 0.1 eV per atom below their measured enthalpies, and made volumes 5% too small, on average. Its competing phases and elements may have used any of our builds. Put on one zero, their energies agreed within 0.13 meV per atom in nine of ten, but about one magnetic run in fifty ended in another state."}, "notes": ["The hull is built from a list of measured and predicted phases of these elements, in the same method. Most of those were relaxed by a learned potential and then loosely by DFT, which in a few left the potential's cell as it was.", "The cohesive energy is relative to free atoms, and not to free molecules.", "An organic compound can lie far above the hull and still keep, since its bonds change only over high barriers.", "A label such as C1 counts that element's sites, in the structure's order.", "The formation energy is relative to graphite, H₂ molecules, N₂ molecules and orthorhombic S₈.", "Our list of phases has no other structure of this formula, so none was compared.", "In a crystal of molecules, the gap in r²SCAN+rVV10 was typically 35 to 45% narrower than by G₀W₀ in our tests."], "structure": {"cell": {"a": 5.559, "b": 8.027, "c": 8.646, "alpha": 109.85, "beta": 104.28, "gamma": 107.03}, "sites": [["C", "2i", -0.0036, -0.0039, 0.2516], ["C", "2i", 0.0441, 0.2619, 0.1686], ["C", "2i", 0.1593, 0.1722, 0.2608], ["C", "2i", 0.1816, 0.3115, 0.7082], ["C", "2i", 0.4033, 0.3065, 0.8085], ["C", "2i", 0.441, 0.2622, 0.3621], ["H", "2i", 0.1761, 0.4211, 0.663], ["H", "2i", 0.3877, 0.5893, 0.1406], ["N", "2i", 0.0549, 0.6697, 0.9129], ["N", "2i", 0.3267, 0.6664, 0.5525], ["S", "2i", 0.1277, 0.8748, 0.3535], ["S", "2i", 0.3503, 0.114, 0.8625]], "relaxed_in": "r²SCAN+rVV10", "before_relaxation": {"source": "a measured one from the Crystallography Open Database", "space_group": "P-1", "cell": {"a": 5.64, "b": 8.242, "c": 8.819, "alpha": 108.32, "beta": 104.33, "gamma": 107.92}, "sites": [["C", "2i", 0.0029, 0.0023, 0.2524], ["C", "2i", 0.0436, 0.2611, 0.17], ["C", "2i", 0.1595, 0.17, 0.2611], ["C", "2i", 0.1795, 0.3042, 0.7116], ["C", "2i", 0.3932, 0.3002, 0.809], ["C", "2i", 0.4417, 0.2609, 0.3628], ["H", "2i", 0.18, 0.401, 0.669], ["H", "2i", 0.427, 0.614, 0.149], ["N", "2i", 0.051, 0.6719, 0.9079], ["N", "2i", 0.3341, 0.671, 0.5567], ["S", "2i", 0.1289, 0.881, 0.3531], ["S", "2i", 0.3428, 0.109, 0.8612]]}}, "values": {"formation_energy_eV_per_atom": 0.303, "energy_above_hull_meV_per_atom": 402, "cohesive_energy_eV_per_atom": 5.25, "band_gap_eV": 2.27, "gap_is_direct": false, "least_direct_gap_eV": 2.31, "density_g_per_cm3": 1.72, "volume_Å3_per_atom": 13.34, "magnetic_order": "none", "dimensions_of_bonding": 0, "is_polar": false, "nearest_neighbours_Å": {"C–H": 1.08, "C–N": 1.16, "C–C": 1.34, "C–S": 1.71}, "neighbours": {"C1": "1 C at 1.40 Å and 2 S at 1.71 Å", "C2 and C6": "1 N at 1.16 Å and 1 C at 1.40 Å (N–C–C 178°)", "C3": "3 C at 1.40 Å", "C4 and C5": "1 H at 1.08 Å, 1 C at 1.34 Å and 1 S at 1.73 Å (C–C–S 117°)", "H1 and H2": "1 C at 1.08 Å", "N1 and N2": "1 C at 1.16 Å", "S1 and S2": "2 C at 1.71 to 1.73 Å (96° apart)"}, "lowest_mixture_of_other_formulas": [{"formula": "C", "share_of_atoms": 0.5}, {"formula": "(NH4)2S5", "space_group": "P2_1/c", "share_of_atoms": 0.312, "formation_energy_eV_per_atom": -0.3, "structure_is_from": "the Materials Project"}, {"formula": "N2", "space_group": "P4_2/mnm", "share_of_atoms": 0.125, "formation_energy_eV_per_atom": -0.047, "structure_is_from": "the Materials Project"}, {"formula": "S", "share_of_atoms": 0.062}], "energy_above_that_mixture_meV_per_atom": 402}, "measured": ["Measured at an unlisted temperature: a = 5.640 Å, b = 8.242 Å, c = 8.819 Å, α = 108.32°, β = 104.33° and γ = 107.92° (Tomura and Yamashita, Acta Crystallographica E, 2003; COD 2202530). The relaxed volume is 6.5% smaller. In the measured cell, the relaxed fractional coordinates put every atom but H within 0.08 Å of its measured place, and every H within 0.23 Å. A measured place of H is often rough, above all where it was found with X-rays, which hardly see H and put it too near the atom that it is bonded to. One C atom's nearest C in the measured crystal lies at 1.36 Å, and in the relaxed one those two lie 1.40 Å apart. One C atom's nearest N in the measured crystal lies at 1.13 Å, and in the relaxed one those two lie 1.16 Å apart. Either the calculation or the measurement may be at fault, since published coordinates are often much less sure than the cell.", "Measured: volume 14.27 Å³/atom (296 K, diffraction)."], "notes_on_the_results": {"notes": ["DFT reaches this structure both by itself and after a learned potential has taken the relaxation's first steps. No distortion of lower symmetry was looked for, except any that an order of spins or orbitals brings, so the crystal may be unstable against one.", "Its volume ends 6% smaller than in the measured structure from which it began. The calculation leaves out thermal and zero-point expansion.", "The strongest bonds, judged by their lengths, form separate C₆H₂N₂S₂ groups, and the shortest contact between those is H–N at 2.49 Å. Between atoms other than H it is N–S at 2.98 Å.", "No moments survive from a start with parallel spins.", "The band gap is indirect, from the zone-boundary point k = (0.5, −0.5, 0) to a point near k = (−0.54, 0.43, 0.44). The least direct gap lies at the zone-boundary point k = (0.5, −0.5, 0). Here k is in the reciprocal axes of the conventional cell."]}, "run_times": {"relaxation_and_ground_state": ["The learned potential PET-MAD, first guess at the structure, which DFT may not use (24 atoms): 13 s on 4 vCPUs (Intel Xeon).", "r²SCAN+rVV10 single point, 2 runs (24 atoms, 36 k-points, spin-polarised): 7 to 9 s each on 16 vCPUs (AMD EPYC).", "r²SCAN+rVV10 relaxation, 5 runs (24 atoms): from 7 s (36 k-points, 2 steps) to 13 s (36 k-points, 10 steps) on 16 vCPUs (AMD EPYC), summing to 48 s.", "r²SCAN+rVV10 single point with band energies, 3 runs (24 atoms, 36 k-points): from 7 s (bands at 30 k-points) to 10 s (bands at 47 k-points) on 16 vCPUs, summing to 25 s.", "Together these used 25 vCPU-minutes."]}}